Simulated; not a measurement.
{"material": "amorphous Al₀.₇Ga₀.₃O₁.₀₉N₀.₂₇ on Ge", "family": "amorphous insulators on silicon, germanium and other cubic channels", "design": {"channel": "Ge", "host": "Al", "guest": "Ga", "share": 0.3, "nitrogen": 0.2}, "what": "one periodic stack of amorphous Al₀.₇Ga₀.₃O₁.₀₉N₀.₂₇ and Ge(001), with two interfaces", "formula": "Al47Ga20Ge88N21O85", "method": "A stack is periodic, with two abrupt interfaces on Ge(001), and has no native oxide, interlayer, hydrogen or fixed charge. The insulator has just enough extra anions to take the electrons of the faces' cut bonds. The insulator was melted and quenched between the faces by the learned potential PET-MAD, with every mass set to 25 u, under restraints that keep the channel whole, its back bonds free of anions, the anions apart and the film unpolarised. Then r²SCAN relaxed it for up to about eight steps at one k-point, with the channel's inner planes held, and lined up the two sides by the potentials at their atoms. The insulator's edges are medians over 6 cells of the glass alone, which PET-MAD quenched and r²SCAN relaxed. They are from PBE0 with 1/ε∞ of exact exchange, in one snapshot of PET-MAD's zero-point and 300 K vibrations. The channel's edges are HSE06's at r²SCAN's lattice, with the valence edge raised as spin–orbit coupling raises r²SCAN's. The code is our DFT code, but for the channel's lattice and spin–orbit shift and the glass's ε∞, which are VASP's.", "check_against_measurements": {"summary": "This method failed its check, against internal photoemission from one group on 12 channels and photoemission from seven groups on silicon. Between channels, a change in the insulator's conduction edge over the channel's valence edge was 0.68 eV off (root mean square), where 0.5 was allowed and predicting no change gives 0.70. A change of insulator was 0.69 eV off for electrons, against 0.64, and 0.87 for holes, against 0.92. Without silica, both were about twice as far off as predicting no change. Against internal photoemission, the conduction edges of insulators other than silica lay 0.5 eV too low on silicon, on average, and 0.5 eV too high on germanium. Barriers for holes were 0.7 eV too high on average, and Al₂O₃'s and HfO₂'s on silicon 0.9 to 2.3 eV too high. Nine of the alloy channels weren't compared, SiGe among them. The channel's gap, which the barrier for electrons subtracts, is unchecked, as are the density, the permittivity and the bonds.", "properties": {}}, "caveats": ["The potential feels no long-range field, and it sets where the ions near the interface end up, and so the interface's dipole. Melting eight pairs again in r²SCAN moved their mean barriers by up to 0.7 eV, and the standard errors leave that out.", "A stack has a gap if r²SCAN gives it over 0.3 eV at its one k-point. The others are averaged in, and the mean is unsound if they are the majority.", "By our own rule, a cell is partly crystallised if its cations' strongest Bragg peak is over half a perfect crystal's. Glassy ones have 0.15 to 0.4 of it, and some lie between.", "The hybrid's gaps of these glasses can miss those of real films by about 2 eV either way. Silica's is 9.9 eV against a measured 8.9 (Afanas'ev and Stesmans, 2000)."], "against_photoemission": "This very pair wasn't compared. In the check's Al₂O₃ on Ge, the insulator's conduction edge over the channel's valence edge is 0.58 eV above one group's measured value, and the barrier for holes is 0.48 eV above what follows from that group's gap of the insulator. Nitrogen moves the valence edge, and this design may miss by another amount.", "this_stack": {"electron_barrier_ev": 1.326, "hole_barrier_ev": 2.99, "r2scan_gap_at_one_k_point_ev": 0.674}, "mean_of_all_stacks": {"electron_barrier_ev": 1.652, "hole_barrier_ev": 2.66, "percent_with_a_gap": 70.0}, "partly_crystallised": false, "strongest_bragg_peak_of_the_cations": 0.184, "mean_atom_of_the_channel_faces": {"bonds_to_insulator_anions": 2.125, "bonds_to_insulator_cations": 0.25, "bonds_along_the_face": 0.0, "share_with_under_four_bonds": 0.0}, "largest_force_left_ev_angstrom": 0.09, "quench_ps": 14.4, "structure_from_learned_potential": {"lattice_angstrom": [[11.361, 0.0, 0.0], [0.0, 11.361, 0.0], [0.0, 0.0, 31.792]], "sites_fractional": [["Ge", 0.9968, 0.9647, 0.4477], ["Ge", 0.2845, 0.2545, 0.4462], ["Ge", 0.0464, 0.5235, 0.4478], ["Ge", 0.2471, 0.7295, 0.4387], ["Ge", 0.5236, 0.0212, 0.4477], ["Ge", 0.7474, 0.2189, 0.4487], ["Ge", 0.4736, 0.4798, 0.4545], ["Ge", 0.7646, 0.7666, 0.4556], ["Ge", 0.1353, 0.3683, 0.4041], ["Ge", 0.3907, 0.1287, 0.3987], ["Ge", 0.1289, 0.8662, 0.3982], ["Ge", 0.3807, 0.6079, 0.4001], ["Ge", 0.6299, 0.3751, 0.4102], ["Ge", 0.8816, 0.1099, 0.4028], ["Ge", 0.6306, 0.871, 0.4057], ["Ge", 0.8827, 0.6261, 0.4088], ["Ge", 0.0011, 0.2482, 0.3599], ["Ge", 0.2538, 0.0024, 0.3581], ["Ge", 0.9958, 0.7463, 0.3573], ["Ge", 0.2493, 0.4936, 0.3563], ["Ge", 0.5121, 0.2592, 0.3575], ["Ge", 0.7491, 0.9962, 0.3579], ["Ge", 0.5017, 0.7481, 0.3598], ["Ge", 0.7525, 0.5017, 0.3626], ["Ge", 0.125, 0.125, 0.3127], ["Ge", 0.375, 0.375, 0.3127], ["Ge", 0.125, 0.625, 0.3127], ["Ge", 0.375, 0.875, 0.3127], ["Ge", 0.625, 0.125, 0.3127], ["Ge", 0.875, 0.375, 0.3127], ["Ge", 0.625, 0.625, 0.3127], ["Ge", 0.875, 0.875, 0.3127], ["Ge", 0.0, 0.0, 0.268], ["Ge", 0.25, 0.25, 0.268], ["Ge", 0.0, 0.5, 0.268], ["Ge", 0.25, 0.75, 0.268], ["Ge", 0.5, 0.0, 0.268], ["Ge", 0.75, 0.25, 0.268], ["Ge", 0.5, 0.5, 0.268], ["Ge", 0.75, 0.75, 0.268], ["Ge", 0.125, 0.375, 0.2233], ["Ge", 0.375, 0.125, 0.2233], ["Ge", 0.125, 0.875, 0.2233], ["Ge", 0.375, 0.625, 0.2233], ["Ge", 0.625, 0.375, 0.2233], ["Ge", 0.875, 0.125, 0.2233], ["Ge", 0.625, 0.875, 0.2233], ["Ge", 0.875, 0.625, 0.2233], ["Ge", 0.0, 0.25, 0.1787], ["Ge", 0.25, 0.0, 0.1787], ["Ge", 0.0, 0.75, 0.1787], ["Ge", 0.25, 0.5, 0.1787], ["Ge", 0.5, 0.25, 0.1787], ["Ge", 0.75, 0.0, 0.1787], ["Ge", 0.5, 0.75, 0.1787], ["Ge", 0.75, 0.5, 0.1787], ["Ge", 0.125, 0.125, 0.134], ["Ge", 0.375, 0.375, 0.134], ["Ge", 0.125, 0.625, 0.134], ["Ge", 0.375, 0.875, 0.134], ["Ge", 0.625, 0.125, 0.134], ["Ge", 0.875, 0.375, 0.134], ["Ge", 0.625, 0.625, 0.134], ["Ge", 0.875, 0.875, 0.134], ["Ge", 0.0035, 0.9972, 0.0907], ["Ge", 0.2472, 0.2534, 0.0903], ["Ge", 0.9982, 0.5024, 0.0904], ["Ge", 0.2515, 0.7439, 0.0888], ["Ge", 0.5022, 0.9953, 0.0892], ["Ge", 0.7501, 0.2522, 0.0909], ["Ge", 0.5009, 0.5031, 0.0869], ["Ge", 0.7513, 0.748, 0.0883], ["Ge", 0.1289, 0.3836, 0.0463], ["Ge", 0.3672, 0.12, 0.0498], ["Ge", 0.1133, 0.859, 0.0471], ["Ge", 0.3689, 0.6179, 0.0398], ["Ge", 0.63, 0.375, 0.0448], ["Ge", 0.8845, 0.1327, 0.0504], ["Ge", 0.6246, 0.8712, 0.0423], ["Ge", 0.8515, 0.597, 0.0453], ["Ge", 0.9767, 0.2877, 0.0066], ["Ge", 0.2486, 0.983, 0.0094], ["Ge", 0.0071, 0.6998, 0.0072], ["Ge", 0.2441, 0.4905, 0.9919], ["Ge", 0.4848, 0.2548, 0.0087], ["Ge", 0.7542, 0.0173, 0.0088], ["Ge", 0.4634, 0.775, 0.9978], ["Ge", 0.7574, 0.4502, 0.9861], ["Al", 0.1684, 0.2631, 0.5679], ["Al", 0.792, 0.0576, 0.5959], ["O", 0.8702, 0.8755, 0.4777], ["O", 0.0024, 0.8495, 0.6989], ["Ga", 0.1015, 0.2016, 0.8389], ["O", 0.1591, 0.066, 0.8918], ["Al", 0.2354, 0.9743, 0.7956], ["N", 0.1834, 0.9833, 0.6461], ["N", 0.8384, 0.6018, 0.7107], ["O", 0.5414, 0.1994, 0.643], ["O", 0.0886, 0.4791, 0.8319], ["Al", 0.9634, 0.9772, 0.8433], ["Al", 0.3364, 0.4528, 0.5926], ["Ga", 0.8024, 0.9675, 0.9111], ["O", 0.8915, 0.8323, 0.7668], ["O", 0.0501, 0.7027, 0.867], ["O", 0.2695, 0.1371, 0.4807], ["O", 0.4811, 0.7917, 0.5475], ["Ga", 0.5507, 0.882, 0.5924], ["O", 0.5645, 0.1283, 0.7404], ["O", 0.4366, 0.7292, 0.9373], ["O", 0.1294, 0.6217, 0.9798], ["N", 0.4563, 0.5787, 0.7642], ["N", 0.6835, 0.7294, 0.8145], ["Al", 0.4729, 0.2505, 0.7445], ["N", 0.6625, 0.985, 0.5732], ["N", 0.2145, 0.4529, 0.7539], ["N", 0.4874, 0.4179, 0.6117], ["Al", 0.0542, 0.8504, 0.7581], ["O", 0.5724, 0.9359, 0.8529], ["N", 0.5546, 0.6022, 0.6841], ["Al", 0.072, 0.414, 0.7836], ["O", 0.4646, 0.7475, 0.8437], ["Ga", 0.6093, 0.0957, 0.8548], ["N", 0.0887, 0.5546, 0.6747], ["O", 0.2579, 0.119, 0.8286], ["Ga", 0.1582, 0.6052, 0.7275], ["O", 0.9364, 0.3995, 0.6513], ["Ga", 0.2699, 0.8949, 0.6928], ["O", 0.5513, 0.779, 0.6363], ["Ga", 0.8269, 0.0093, 0.6927], ["O", 0.6856, 0.7244, 0.4994], ["O", 0.6118, 0.6172, 0.5795], ["Al", 0.4461, 0.0819, 0.6541], ["Ga", 0.3547, 0.4604, 0.7893], ["O", 0.6024, 0.6309, 0.8854], ["Al", 0.3702, 0.2406, 0.8191], ["O", 0.5787, 0.2382, 0.551], ["O", 0.0535, 0.5122, 0.9088], ["Ga", 0.5362, 0.703, 0.7901], ["O", 0.5267, 0.7995, 0.7356], ["Al", 0.0995, 0.3805, 0.6585], ["O", 0.9332, 0.3404, 0.565], ["O", 0.33, 0.2064, 0.7578], ["O", 0.2613, 0.424, 0.6463], ["O", 0.4838, 0.3637, 0.7073], ["O", 0.4782, 0.9955, 0.5015], ["Al", 0.3233, 0.0967, 0.8835], ["O", 0.0092, 0.4491, 0.4928], ["N", 0.9058, 0.4047, 0.9759], ["Al", 0.0803, 0.6675, 0.9253], ["Al", 0.6343, 0.3553, 0.8077], ["Ga", 0.8678, 0.7581, 0.7152], ["Ga", 0.4187, 0.6709, 0.7137], ["O", 0.0627, 0.5756, 0.5779], ["O", 0.2646, 0.8522, 0.8306], ["N", 0.3646, 0.8971, 0.9848], ["O", 0.8586, 0.5529, 0.8069], ["O", 0.2584, 0.4454, 0.9357], ["Ga", 0.2285, 0.6045, 0.6467], ["Al", 0.3881, 0.3446, 0.9369], ["O", 0.0388, 0.2454, 0.956], ["Ga", 0.4324, 0.6125, 0.8938], ["O", 0.4558, 0.1598, 0.8583], ["O", 0.2441, 0.3887, 0.5578], ["Ga", 0.821, 0.2152, 0.86], ["O", 0.7191, 0.8219, 0.9093], ["O", 0.8862, 0.0695, 0.5503], ["Al", 0.3336, 0.848, 0.9317], ["Al", 0.9381, 0.9295, 0.5295], ["Ga", 0.5954, 0.0907, 0.5345], ["O", 0.262, 0.9265, 0.5441], ["O", 0.8558, 0.6348, 0.6235], ["O", 0.307, 0.2107, 0.9225], ["O", 0.7068, 0.5741, 0.9543], ["O", 0.9433, 0.3977, 0.7507], ["Al", 0.1979, 0.744, 0.8611], ["Al", 0.1726, 0.1574, 0.6565], ["O", 0.1177, 0.299, 0.8874], ["O", 0.3466, 0.8046, 0.4706], ["Al", 0.6357, 0.4816, 0.907], ["O", 0.0715, 0.9472, 0.8053], ["N", 0.1845, 0.8039, 0.918], ["Ga", 0.9683, 0.568, 0.8526], ["O", 0.3757, 0.9531, 0.893], ["O", 0.7262, 0.4177, 0.6065], ["O", 0.882, 0.3486, 0.8808], ["O", 0.2776, 0.6047, 0.8713], ["Al", 0.1563, 0.1825, 0.9298], ["N", 0.1054, 0.2493, 0.6987], ["N", 0.7228, 0.118, 0.8996], ["O", 0.9655, 0.9408, 0.8986], ["O", 0.0823, 0.2055, 0.5262], ["Al", 0.8322, 0.5042, 0.755], ["O", 0.4226, 0.9801, 0.6978], ["Al", 0.7521, 0.5593, 0.5881], ["Al", 0.618, 0.7864, 0.8669], ["Al", 0.3827, 0.8744, 0.5162], ["O", 0.8344, 0.9551, 0.9681], ["O", 0.0985, 0.7034, 0.7662], ["Al", 0.6103, 0.2944, 0.6008], ["O", 0.1563, 0.0378, 0.9666], ["O", 0.4201, 0.9826, 0.6119], ["O", 0.3736, 0.365, 0.9937], ["O", 0.764, 0.2051, 0.6107], ["O", 0.8549, 0.5787, 0.5472], ["N", 0.0893, 0.2518, 0.7837], ["Al", 0.567, 0.6701, 0.528], ["Al", 0.9253, 0.5532, 0.6656], ["O", 0.6664, 0.4486, 0.8502], ["O", 0.1455, 0.6363, 0.4661], ["O", 0.948, 0.7219, 0.9525], ["N", 0.4819, 0.3376, 0.7928], ["Al", 0.5114, 0.5884, 0.6243], ["O", 0.6739, 0.142, 0.991], ["Al", 0.5621, 0.4889, 0.727], ["N", 0.842, 0.1219, 0.7344], ["O", 0.4786, 0.4587, 0.9121], ["Al", 0.2035, 0.2815, 0.7429], ["O", 0.379, 0.3622, 0.4694], ["O", 0.8312, 0.2549, 0.4918], ["O", 0.9572, 0.8267, 0.5694], ["Al", 0.7635, 0.862, 0.7961], ["Al", 0.5111, 0.9688, 0.747], ["O", 0.693, 0.3623, 0.9387], ["Al", 0.7344, 0.5892, 0.8391], ["Al", 0.9484, 0.6784, 0.579], ["Al", 0.659, 0.2096, 0.9422], ["O", 0.6846, 0.4412, 0.76], ["N", 0.6992, 0.2033, 0.8157], ["Ga", 0.7991, 0.6927, 0.9299], ["N", 0.2747, 0.7181, 0.6924], ["O", 0.4981, 0.5566, 0.501], ["O", 0.8159, 0.9403, 0.839], ["N", 0.0614, 0.9809, 0.4977], ["O", 0.109, 0.2576, 0.6193], ["O", 0.353, 0.608, 0.6082], ["Al", 0.9822, 0.4806, 0.5443], ["O", 0.3267, 0.1848, 0.6615], ["N", 0.8859, 0.0054, 0.6394], ["Al", 0.1794, 0.0739, 0.5185], ["O", 0.5071, 0.238, 0.9518], ["O", 0.1941, 0.9329, 0.7429], ["O", 0.6414, 0.1125, 0.472], ["Al", 0.7084, 0.1137, 0.7663], ["O", 0.7423, 0.8531, 0.6948], ["Al", 0.8527, 0.3291, 0.6124], ["Al", 0.1908, 0.4501, 0.8772], ["Al", 0.1046, 0.9454, 0.9222], ["Ga", 0.4202, 0.3259, 0.6544], ["Ga", 0.0243, 0.9308, 0.6475], ["Al", 0.6182, 0.7604, 0.6853], ["Al", 0.93, 0.2131, 0.5299], ["Al", 0.2745, 0.9913, 0.5938], ["O", 0.2397, 0.1254, 0.5709], ["Ga", 0.9726, 0.2267, 0.738], ["O", 0.9565, 0.1313, 0.8462], ["O", 0.2989, 0.3744, 0.8406], ["O", 0.8309, 0.6055, 0.8827], ["O", 0.4063, 0.9671, 0.7895], ["Al", 0.9811, 0.3707, 0.9214], ["O", 0.664, 0.9613, 0.7704], ["Al", 0.4185, 0.8976, 0.8408]]}, "structure_after_r2scan": {"lattice_angstrom": [[11.361, 0.0, 0.0], [0.0, 11.361, 0.0], [0.0, 0.0, 31.792]], "sites_fractional": [["Ge", 0.9909, 0.9699, 0.4473], ["Ge", 0.2819, 0.2623, 0.4432], ["Ge", 0.0436, 0.5317, 0.4465], ["Ge", 0.2429, 0.7353, 0.4362], ["Ge", 0.5195, 0.028, 0.4446], ["Ge", 0.742, 0.2263, 0.4464], ["Ge", 0.4699, 0.4859, 0.4518], ["Ge", 0.7624, 0.7746, 0.4543], ["Ge", 0.13, 0.3741, 0.4039], ["Ge", 0.3864, 0.134, 0.3968], ["Ge", 0.1233, 0.8724, 0.3979], ["Ge", 0.3766, 0.6129, 0.3984], ["Ge", 0.6268, 0.3804, 0.4092], ["Ge", 0.8769, 0.1144, 0.4026], ["Ge", 0.6274, 0.8755, 0.4049], ["Ge", 0.8798, 0.6317, 0.4088], ["Ge", 0.0003, 0.2491, 0.359], ["Ge", 0.2528, 0.0033, 0.357], ["Ge", 0.9953, 0.7475, 0.3565], ["Ge", 0.2481, 0.4937, 0.3554], ["Ge", 0.5125, 0.2605, 0.3563], ["Ge", 0.7489, 0.9974, 0.357], ["Ge", 0.5017, 0.7491, 0.3584], ["Ge", 0.7528, 0.5037, 0.3615], ["Ge", 0.125, 0.125, 0.3127], ["Ge", 0.375, 0.375, 0.3127], ["Ge", 0.125, 0.625, 0.3127], ["Ge", 0.375, 0.875, 0.3127], ["Ge", 0.625, 0.125, 0.3127], ["Ge", 0.875, 0.375, 0.3127], ["Ge", 0.625, 0.625, 0.3127], ["Ge", 0.875, 0.875, 0.3127], ["Ge", 0.0, 0.0, 0.268], ["Ge", 0.25, 0.25, 0.268], ["Ge", 0.0, 0.5, 0.268], ["Ge", 0.25, 0.75, 0.268], ["Ge", 0.5, 0.0, 0.268], ["Ge", 0.75, 0.25, 0.268], ["Ge", 0.5, 0.5, 0.268], ["Ge", 0.75, 0.75, 0.268], ["Ge", 0.125, 0.375, 0.2233], ["Ge", 0.375, 0.125, 0.2233], ["Ge", 0.125, 0.875, 0.2233], ["Ge", 0.375, 0.625, 0.2233], ["Ge", 0.625, 0.375, 0.2233], ["Ge", 0.875, 0.125, 0.2233], ["Ge", 0.625, 0.875, 0.2233], ["Ge", 0.875, 0.625, 0.2233], ["Ge", 0.0, 0.25, 0.1787], ["Ge", 0.25, 0.0, 0.1787], ["Ge", 0.0, 0.75, 0.1787], ["Ge", 0.25, 0.5, 0.1787], ["Ge", 0.5, 0.25, 0.1787], ["Ge", 0.75, 0.0, 0.1787], ["Ge", 0.5, 0.75, 0.1787], ["Ge", 0.75, 0.5, 0.1787], ["Ge", 0.125, 0.125, 0.134], ["Ge", 0.375, 0.375, 0.134], ["Ge", 0.125, 0.625, 0.134], ["Ge", 0.375, 0.875, 0.134], ["Ge", 0.625, 0.125, 0.134], ["Ge", 0.875, 0.375, 0.134], ["Ge", 0.625, 0.625, 0.134], ["Ge", 0.875, 0.875, 0.134], ["Ge", 0.9999, 0.0004, 0.0905], ["Ge", 0.2449, 0.2559, 0.0899], ["Ge", 0.9949, 0.505, 0.0897], ["Ge", 0.2471, 0.7471, 0.0879], ["Ge", 0.4972, 0.9979, 0.0884], ["Ge", 0.7482, 0.2536, 0.0901], ["Ge", 0.4975, 0.5057, 0.0862], ["Ge", 0.7473, 0.7512, 0.0874], ["Ge", 0.1213, 0.3827, 0.0449], ["Ge", 0.3606, 0.1214, 0.0477], ["Ge", 0.1068, 0.8622, 0.0454], ["Ge", 0.3618, 0.6194, 0.0381], ["Ge", 0.6241, 0.3753, 0.0432], ["Ge", 0.8793, 0.1319, 0.0482], ["Ge", 0.6187, 0.8741, 0.0403], ["Ge", 0.8456, 0.5993, 0.0441], ["Ge", 0.9677, 0.2896, 0.0045], ["Ge", 0.2391, 0.9869, 0.0072], ["Ge", 0.9984, 0.7027, 0.0055], ["Ge", 0.2332, 0.4939, 0.9906], ["Ge", 0.4756, 0.2588, 0.0071], ["Ge", 0.7456, 0.0209, 0.0063], ["Ge", 0.451, 0.7795, 0.9961], ["Ge", 0.7466, 0.4552, 0.9848], ["Al", 0.16, 0.2729, 0.5649], ["Al", 0.7804, 0.0723, 0.5935], ["O", 0.867, 0.8825, 0.4783], ["O", 0.9782, 0.8681, 0.6939], ["Ga", 0.0887, 0.2082, 0.8355], ["O", 0.1461, 0.0716, 0.8888], ["Al", 0.2205, 0.9796, 0.7919], ["N", 0.17, 0.9899, 0.641], ["N", 0.8238, 0.6081, 0.7083], ["O", 0.5294, 0.2104, 0.6396], ["O", 0.0751, 0.4855, 0.829], ["Al", 0.9495, 0.9845, 0.84], ["Al", 0.3274, 0.4641, 0.5889], ["Ga", 0.7888, 0.9732, 0.9078], ["O", 0.8751, 0.8423, 0.7629], ["O", 0.0371, 0.7063, 0.8644], ["O", 0.2631, 0.146, 0.478], ["O", 0.4743, 0.8015, 0.5442], ["Ga", 0.5422, 0.8923, 0.5891], ["O", 0.5509, 0.1363, 0.7367], ["O", 0.4229, 0.7326, 0.9347], ["O", 0.1181, 0.6248, 0.9773], ["N", 0.441, 0.5876, 0.7607], ["N", 0.6692, 0.7363, 0.8114], ["Al", 0.4596, 0.2588, 0.7411], ["N", 0.655, 0.9949, 0.57], ["N", 0.2007, 0.4611, 0.7504], ["N", 0.4777, 0.429, 0.6081], ["Al", 0.0371, 0.8615, 0.7534], ["O", 0.5578, 0.942, 0.8497], ["N", 0.5407, 0.6117, 0.6808], ["Al", 0.0588, 0.4219, 0.7804], ["O", 0.4503, 0.754, 0.8406], ["Ga", 0.5961, 0.1017, 0.8516], ["N", 0.0759, 0.5605, 0.6716], ["O", 0.2438, 0.1252, 0.8252], ["Ga", 0.1463, 0.6134, 0.7235], ["O", 0.9234, 0.4067, 0.6487], ["Ga", 0.2547, 0.9031, 0.6884], ["O", 0.5391, 0.7873, 0.6325], ["Ga", 0.8279, 0.01, 0.6907], ["O", 0.6824, 0.7316, 0.4979], ["O", 0.6057, 0.6298, 0.5765], ["Al", 0.4349, 0.0923, 0.6512], ["Ga", 0.3414, 0.4677, 0.7857], ["O", 0.5879, 0.6357, 0.8824], ["Al", 0.3564, 0.2472, 0.8157], ["O", 0.565, 0.2469, 0.5474], ["O", 0.0407, 0.5164, 0.9063], ["Ga", 0.5214, 0.7112, 0.7869], ["O", 0.5116, 0.808, 0.732], ["Al", 0.0878, 0.388, 0.6556], ["O", 0.928, 0.3548, 0.5628], ["O", 0.3166, 0.2154, 0.7548], ["O", 0.25, 0.434, 0.6423], ["O", 0.4696, 0.3733, 0.7042], ["O", 0.4711, 0.0044, 0.4983], ["Al", 0.3105, 0.1021, 0.8801], ["O", 0.0095, 0.4611, 0.4928], ["N", 0.8933, 0.404, 0.9736], ["Al", 0.0675, 0.6719, 0.923], ["Al", 0.6207, 0.362, 0.8047], ["Ga", 0.8522, 0.7645, 0.7119], ["Ga", 0.4037, 0.6796, 0.7101], ["O", 0.0635, 0.5911, 0.5792], ["O", 0.249, 0.8571, 0.8271], ["N", 0.3547, 0.9015, 0.982], ["O", 0.8437, 0.5591, 0.8046], ["O", 0.2461, 0.4494, 0.9343], ["Ga", 0.2121, 0.6114, 0.6413], ["Al", 0.3768, 0.3484, 0.9351], ["O", 0.0301, 0.251, 0.9534], ["Ga", 0.4183, 0.6153, 0.892], ["O", 0.4421, 0.1645, 0.8543], ["O", 0.2318, 0.4008, 0.5549], ["Ga", 0.8076, 0.2217, 0.8572], ["O", 0.7052, 0.8271, 0.9062], ["O", 0.88, 0.0825, 0.5488], ["Al", 0.3215, 0.8529, 0.9291], ["Al", 0.9349, 0.9426, 0.5298], ["Ga", 0.5862, 0.0997, 0.531], ["O", 0.2566, 0.9364, 0.5412], ["O", 0.8493, 0.6469, 0.6221], ["O", 0.2959, 0.2162, 0.9192], ["O", 0.6951, 0.5789, 0.9522], ["O", 0.9294, 0.405, 0.7479], ["Al", 0.1843, 0.7494, 0.8587], ["Al", 0.1594, 0.1641, 0.6528], ["O", 0.1058, 0.3042, 0.8842], ["O", 0.3426, 0.8133, 0.4674], ["Al", 0.6234, 0.4871, 0.9049], ["O", 0.0563, 0.9554, 0.8012], ["N", 0.1715, 0.8089, 0.9153], ["Ga", 0.9535, 0.5716, 0.8506], ["O", 0.3612, 0.9579, 0.8898], ["O", 0.7174, 0.4331, 0.6017], ["O", 0.8704, 0.3546, 0.8781], ["O", 0.2641, 0.6091, 0.8688], ["Al", 0.1455, 0.1875, 0.9268], ["N", 0.0924, 0.2557, 0.6953], ["N", 0.7096, 0.1242, 0.8965], ["O", 0.9528, 0.9471, 0.8951], ["O", 0.075, 0.2155, 0.5232], ["Al", 0.8179, 0.5108, 0.7528], ["O", 0.4085, 0.9885, 0.6943], ["Al", 0.7473, 0.5747, 0.5847], ["Al", 0.6029, 0.7923, 0.8641], ["Al", 0.3758, 0.8838, 0.5129], ["O", 0.8231, 0.9594, 0.9645], ["O", 0.0783, 0.713, 0.7597], ["Al", 0.5987, 0.3061, 0.5966], ["O", 0.1476, 0.0415, 0.9637], ["O", 0.4124, 0.9935, 0.6088], ["O", 0.3651, 0.3693, 0.9918], ["O", 0.7488, 0.2205, 0.6059], ["O", 0.8587, 0.5976, 0.5462], ["N", 0.0767, 0.26, 0.7805], ["Al", 0.5601, 0.68, 0.525], ["Al", 0.9128, 0.5589, 0.6641], ["O", 0.653, 0.4543, 0.8476], ["O", 0.1413, 0.645, 0.4647], ["O", 0.9357, 0.7242, 0.9508], ["N", 0.4683, 0.3448, 0.7898], ["Al", 0.5012, 0.6016, 0.6208], ["O", 0.6663, 0.1461, 0.9884], ["Al", 0.548, 0.4987, 0.7238], ["N", 0.8321, 0.1261, 0.7321], ["O", 0.4659, 0.4626, 0.9098], ["Al", 0.1902, 0.2894, 0.7394], ["O", 0.3728, 0.3712, 0.467], ["O", 0.822, 0.266, 0.4903], ["O", 0.964, 0.846, 0.5746], ["Al", 0.7482, 0.8701, 0.7931], ["Al", 0.4963, 0.9768, 0.7436], ["O", 0.68, 0.3679, 0.9365], ["Al", 0.7194, 0.5963, 0.8368], ["Al", 0.9476, 0.6925, 0.5802], ["Al", 0.6477, 0.2148, 0.9401], ["O", 0.6697, 0.4491, 0.757], ["N", 0.6861, 0.2101, 0.8126], ["Ga", 0.7859, 0.6994, 0.9281], ["N", 0.2602, 0.7259, 0.6877], ["O", 0.4936, 0.5655, 0.498], ["O", 0.802, 0.9476, 0.8359], ["N", 0.0576, 0.9866, 0.4972], ["O", 0.099, 0.2671, 0.6159], ["O", 0.3419, 0.6186, 0.6043], ["Al", 0.9843, 0.4951, 0.5439], ["O", 0.3139, 0.1932, 0.6579], ["N", 0.8756, 0.0247, 0.6363], ["Al", 0.1739, 0.0836, 0.5159], ["O", 0.4956, 0.2413, 0.95], ["O", 0.1787, 0.9406, 0.7387], ["O", 0.6354, 0.1203, 0.4691], ["Al", 0.6958, 0.1206, 0.7627], ["O", 0.7284, 0.8597, 0.6907], ["Al", 0.8407, 0.3416, 0.6087], ["Al", 0.1777, 0.4551, 0.8741], ["Al", 0.0915, 0.9508, 0.9194], ["Ga", 0.4097, 0.3356, 0.6507], ["Ga", 0.0083, 0.936, 0.6366], ["Al", 0.603, 0.7699, 0.6821], ["Al", 0.9235, 0.2265, 0.5276], ["Al", 0.2671, 0.0012, 0.5906], ["O", 0.2328, 0.1362, 0.5681], ["Ga", 0.9598, 0.2329, 0.7353], ["O", 0.9432, 0.1386, 0.8428], ["O", 0.285, 0.3816, 0.8369], ["O", 0.8166, 0.6131, 0.8803], ["O", 0.3909, 0.9727, 0.786], ["Al", 0.9691, 0.3749, 0.9192], ["O", 0.6489, 0.9689, 0.7673], ["Al", 0.4039, 0.9035, 0.8373]]}, "definitions": "The barrier for holes is the channel's valence edge less the insulator's, and that for electrons is the insulator's conduction edge less the channel's. By our own rule, the glass's valence edge passes over one filled level for every 20 anions, which in oxides usually puts it 0.2 to 0.7 eV under the highest, and with nitrogen can put it further. Its conduction edge passes over up to as many empty levels that are spread over fewer than ten atoms.", "run_times": ["r²SCAN and HSE06 on the channel's crystal in our DFT code (8 atoms): 44 s on 16 vCPUs (Intel Xeon).", "melt, quench and vibrations of the glass with PET-MAD, 6 runs (125 atoms): 2,751 to 3,594 s each on 4 vCPUs (AMD EPYC).", "r²SCAN relaxation of the glass in our DFT code, 6 runs (125 atoms): 115 to 671 s each on 16 vCPUs (AMD EPYC, Intel Xeon).", "levels of the glass in our DFT code, once with HSE06 and twice with dielectric-dependent PBE0, 6 runs (125 atoms): 242 to 431 s each on 16 vCPUs (AMD EPYC, Intel Xeon).", "melt and quench of the insulator on the channel with PET-MAD, 10 runs (261 atoms): 768 to 1,365 s each on 16 vCPUs (AMD EPYC, Intel Xeon).", "r²SCAN relaxation of the stack in our DFT code, 10 runs (261 atoms): 346 to 709 s each on 16 vCPUs (Intel Xeon)."]}